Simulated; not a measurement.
{"formula": "ScMnRhPd", "space_group": "F-43m", "property": "relaxed structure and formation energy", "method": {"name": "r²SCAN", "program": "dft", "known_error": "On magnetic metals in our tests, it missed measured formation enthalpies by 0.08 eV per atom and volumes by 2% on average. Its competing phases and elements may have used any of our builds. Put on one zero, their energies agreed within 0.13 meV per atom in nine of ten, but about one magnetic run in fifty ended in another state."}, "notes": ["A learned potential took the relaxation's first steps, and DFT finished it. No distortion of lower symmetry was looked for, except any that an order of spins or orbitals brings, so the crystal may be unstable against one.", "The hull is built from a list of measured and predicted phases of these elements, in the same method. Most of those were relaxed by a learned potential and then loosely by DFT, which in a few left the potential's cell as it was.", "In our tests the cohesive energies of 22 transition metals missed by 0.4 eV per atom on average, and a compound carries its elements' errors in proportion.", "The states at the Fermi level are averaged over about 0.1 eV.", "Our list of phases has no other structure of this formula, so none was compared.", "r²SCAN can give a metal moments that are too large, or that the real one lacks, and can choose the wrong order."], "values": {"formation_energy_eV_per_atom": -0.756, "energy_above_hull_meV_per_atom": 53, "cohesive_energy_eV_per_atom": 4.96, "band_gap_eV": 0.0, "states_at_fermi_level_per_eV_per_atom": 0.39, "unenhanced_sommerfeld_coefficient_mJ_per_K2_per_mol_of_atoms": 0.93, "density_g_per_cm3": 8.15, "volume_Å3_per_atom": 15.75, "magnetic_order": "ferromagnetic", "kind_of_order_is_decided_in_this_method": true, "net_moment_μB_per_formula_unit": 4.61, "dimensions_of_bonding": 3, "is_polar": false, "nearest_neighbours_Å": {"Mn–Rh": 2.74, "Sc–Pd": 2.74, "Sc–Rh": 2.74}, "neighbours": {"Sc": "4 Rh at 2.74 Å, 4 Pd at 2.74 Å and 6 Mn at 3.16 Å", "Mn": "4 Rh at 2.74 Å, 4 Pd at 2.74 Å and 6 Sc at 3.16 Å", "Rh": "4 Mn at 2.74 Å, 4 Sc at 2.74 Å and 6 Pd at 3.16 Å", "Pd": "4 Sc at 2.74 Å, 4 Mn at 2.74 Å and 6 Rh at 3.16 Å"}, "lowest_mixture_of_other_formulas": [{"formula": "MnPd", "space_group": "P4/mmm", "share_of_atoms": 0.5, "formation_energy_eV_per_atom": -0.544, "structure_is_from": "the Materials Project"}, {"formula": "ScRh", "space_group": "Pm-3m", "share_of_atoms": 0.5, "formation_energy_eV_per_atom": -1.075, "structure_is_from": "the Materials Project"}], "energy_above_that_mixture_meV_per_atom": 53}, "structure": {"cell": {"a": 6.317}, "sites": [["Sc", "4a", 0, 0, 0], ["Mn", "4b", 0.5, 0.5, 0.5], ["Rh", "4c", 0.25, 0.25, 0.25], ["Pd", "4d", 0.75, 0.75, 0.75]], "relaxed_in": "r²SCAN", "before_relaxation": {"source": "a calculated one from the Alexandria database", "space_group": "F-43m", "cell": {"a": 6.345}, "sites": [["Sc", "4a", 0, 0, 0], ["Mn", "4b", 0.5, 0.5, 0.5], ["Rh", "4c", 0.25, 0.25, 0.25], ["Pd", "4d", 0.75, 0.75, 0.75]]}}, "notes_on_the_results": {"notes": ["The formation energy is relative to hcp Sc (ferromagnetic in r²SCAN, unlike the real metal; the moments lower that metal by about 40 meV per Sc atom), antiferromagnetic δ-Mn (lower in r²SCAN than its usual form), fcc Rh and fcc Pd (ferromagnetic in r²SCAN, unlike the real metal; the moments lower that metal by about 10 meV per Pd atom)."]}, "run_times": {"relaxation_and_ground_state": ["The learned potential PET-OMat, first guess at the structure, which DFT may not use (4 atoms): 11 s on 4 vCPUs (AMD EPYC).", "r²SCAN single point, 7 runs (spin-polarised): from 6 s (4 atoms, 5×5×5 k-mesh) to 50 s (8 atoms, 720 k-points) on 4 vCPUs, summing to 2.1 min.", "r²SCAN single point, 2 runs (16 atoms, 256 k-points, spin-polarised, light settings): 17 to 19 s each on 16 vCPUs (AMD EPYC).", "r²SCAN relaxation (4 atoms, 9×9×9 k-mesh, spin-polarised, 4 steps): 11 s on 4 vCPUs (AMD EPYC).", "r²SCAN relaxation, 2 runs (spin-polarised): 9 s (4 atoms, 15×15×15 k-mesh, 3 steps) and 24 s (8 atoms, 720 k-points, 5 steps) on 16 vCPUs (AMD EPYC).", "r²SCAN single point with band energies (4 atoms, 15×15×15 k-mesh, bands at 132 k-points, spin-polarised): 28 s on 4 vCPUs (AMD EPYC).", "Together these used 30 vCPU-minutes."]}}